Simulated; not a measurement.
{"formula": "Ga2SbAs", "space_group": "P-4m2", "property": "infrared spectrum", "method": {"name": "r²SCAN+rVV10, from the harmonic vibrations at Γ and the Born charges, with the response to a field in r²SCAN", "program": "dft", "known_error": "In our tests of r²SCAN on 200 measured infrared and Raman lines of 41 crystals, half of the frequencies were within 1.6% and nine in ten within 7%, soft ones worst, but no intensity was compared with a measurement."}, "notes": ["By symmetry, the optical modes are A1, seen in Raman spectra alone; and 2B2 + 3E, seen in both Raman and infrared spectra.", "The lines are at their harmonic, transverse frequencies. Stability away from Γ wasn't calculated. Intensities are areas, averaged over directions and for a mole of the formula as it's written. A relative one has the largest as 100, and is null where symmetry forbids the line. Brackets give the direction of the field that is absorbed. Only the main shares of the kinetic energy are given. A line with no motion named may still stretch bonds.", "The remaining notes are on the crystal's structure and ground state.", "The ground state's two gaps alone don't show whether spin–orbit coupling has inverted the bands.", "With spin–orbit coupling a gap in r²SCAN+rVV10 is usually too narrow, unless the bands are inverted, so it needn't be nearer the real one than the gap without."], "caution": "Some of these results are doubtful; see the notes after them.", "values": {"infrared_active_lines": 5, "strongest_line_cm-1": 245, "its_intensity_km_per_mol": 408, "total_intensity_km_per_mol": 590, "highest_polar_longitudinal_frequency_cm-1": 260, "lines": [{"frequency_cm-1": 66, "symmetry": "E (⊥ c)", "relative_intensity": 0, "raman_active": true, "kinetic_energy": "Ga 50%, Sb 26%, As 24%"}, {"frequency_cm-1": 188, "symmetry": "B2 (∥ c)", "relative_intensity": 2, "raman_active": true, "kinetic_energy": "Sb 54%, As 41%"}, {"frequency_cm-1": 222, "symmetry": "A1", "relative_intensity": null, "raman_active": true, "kinetic_energy": "Ga 100%"}, {"frequency_cm-1": 226, "symmetry": "E (⊥ c)", "relative_intensity": 0, "raman_active": true, "kinetic_energy": "Ga 54%, Sb 29%, As 17%", "motion": "stretches Ga–Sb"}, {"frequency_cm-1": 245, "symmetry": "E (⊥ c)", "relative_intensity": 100, "raman_active": true, "kinetic_energy": "Ga 54%, As 37%", "motion": "stretches Ga–As"}, {"frequency_cm-1": 248, "symmetry": "B2 (∥ c)", "relative_intensity": 43, "raman_active": true, "kinetic_energy": "Ga 54%, As 37%", "motion": "stretches Ga–As and Ga–Sb"}]}, "structure": {"cell": {"a": 4.157, "c": 5.88}, "sites": [["Ga", "2g", 0, 0.5, 0.2672], ["Sb", "1a", 0, 0, 0], ["As", "1c", 0.5, 0.5, 0.5]], "relaxed_in": "r²SCAN+rVV10", "starting_structure": "an ordered model of a disordered alloy, made by putting other elements into a structure from the Materials Project or the Crystallography Open Database and relaxing it with the learned potential PET-OMat"}, "ground_state": {"method": "r²SCAN+rVV10", "program": "dft", "energy_above_hull_meV_per_atom": 35, "magnetic_order": "none"}, "notes_on_the_results": {"notes": ["The Born charges, as means over directions and each element's atoms, are 1.96 for Ga, −1.70 for Sb and −2.22 for As.", "Spin–orbit coupling more than halves the gap in r²SCAN+rVV10, so these values, which leave it out, may be far off.", "The remaining notes are on the crystal's structure and ground state.", "In r²SCAN+rVV10, a gap as narrow as this crystal's is often half the real one, or less."]}, "run_times": {"this_property": ["r²SCAN+rVV10 finite-difference Γ-point phonons with their ground state (4 atoms, 392 k-points): 18 s on 16 vCPUs (AMD EPYC).", "r²SCAN DFPT permittivity and Born charges with their ground state (4 atoms, 392 k-points, 4,400-point k-mesh for the density and further k-points of its own for the field's response): 1.7 min on 4 vCPUs (AMD EPYC).", "Together these used 12 vCPU-minutes."]}}